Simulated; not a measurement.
{"formula": "Co7Ga", "space_group": "Fm-3m", "property": "electric field gradients and quadrupole couplings", "method": {"name": "r²SCAN", "program": "dft", "known_error": "In our tests on 74 crystals, none a known magnet or with a U, 83 quadrupole couplings lay typically 10% from the measured ones, but small ones can be far off, and in four salts with nearly degenerate d orbitals Fe's Mössbauer splittings were mostly 1.6 to 3 times too large."}, "notes": ["The gradients are for atoms at rest. Vzz is the tensor's principal value of largest size. A coupling is the size of eQVzz/h, for the isotope's tabulated quadrupole moment Q (Stone, IAEA, INDC(NDS)-0833, 2021). A site's number counts its element's sites in the structure's order.", "The gradients are those of the magnetic state, whose order, uneven filling of the orbitals or slight distortion can give a site a gradient or an asymmetry that the structure's symmetry forbids. Where it makes a site's atoms differ, the largest is given. An NQR line leaves out the hyperfine field of that order, which would split it.", "The remaining notes are on the crystal's structure and ground state.", "r²SCAN puts the magnetic metals Cr, Fe and Co too low in energy beside many of their compounds, so one that has been made can seem unstable, most of all where that element is among its competing phases.", "r²SCAN can give a metal moments that are too large, or that the real one lacks, and can choose the wrong order."], "structure": {"cell": {"a": 7.099}, "sites": [["Co", "4a", 0, 0, 0], ["Co", "24d", 0, 0.25, 0.25], ["Ga", "4b", 0.5, 0.5, 0.5]], "relaxed_in": "r²SCAN", "starting_structure": "a guess, made by putting other elements into a known structure and scaling its cell"}, "values": {"sites": {"Co1": {"Vzz_1e21_V_per_m2": 0.0}, "Co2": {"Vzz_1e21_V_per_m2": 2.07, "asymmetry": 0.76, "Vzz_axis": "along ⟨100⟩", "isotope": "59Co", "quadrupole_coupling_size_MHz": 21.1, "highest_NQR_line_MHz": 4.23}, "Ga": {"Vzz_1e21_V_per_m2": 0.0}}}, "ground_state": {"method": "r²SCAN", "program": "dft", "energy_above_hull_meV_per_atom": 50, "magnetic_order": "ferromagnetic"}, "notes_on_the_results": {"notes": ["By Löwdin's projections, Co2's d orbitals hold 7.78 electrons, and dxy + dx²−y² − (dxz + dyz)/2 − dz² is +0.13, with z along the axis of Vzz. These counts move charge from anions to cations, so they compare only between sites with like neighbours, and to about 0.03 electron. A positive imbalance makes Vzz more positive, but uneven p orbitals, which aren't counted, often outweigh it."]}, "run_times": {"this_property": ["r²SCAN single point with electric field gradients (8 atoms, 16×16×16 k-mesh, spin-polarised): 31 s on 16 vCPUs (AMD EPYC).", "r²SCAN single point with electric field gradients (8 atoms, 13×13×13 k-mesh, spin-polarised): 66 s on 4 vCPUs (AMD EPYC).", "r²SCAN single point (8 atoms, 1,024 k-points, spin-polarised): 37 s on 4 vCPUs (AMD EPYC).", "Together these used 15 vCPU-minutes."]}}